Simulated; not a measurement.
{"formula": "Ti4VNi3", "space_group": "P4/mmm", "property": "plasma frequency and Fermi velocity", "method": {"name": "r²SCAN", "program": "The DFT code and BoltzTraP2 26.3.1", "known_error": "In our tests on 28 metals, its plasma frequencies missed the measured ones by 13% in the median and were mostly too high, most of all in the magnets Fe and FeSn, at 1.7 and 2.6 times the measured."}, "notes": ["BoltzTraP2 interpolated the bands from 3968 irreducible k-points. The sums over the Fermi surface are at 300 K, without spin–orbit coupling. The plasma frequency is Drude's, unscreened. All electrons are taken to have one mean free path λ, which isn't calculated. Correlations that make electrons heavier are left out.", "These are the figures of the magnetic order that is given, and can change much with that order.", "The remaining notes are on the crystal's structure and ground state.", "r²SCAN can give a metal moments that are too large, or that the real one lacks, and can choose the wrong order."], "caution": "The crystal's structure or ground state is in some doubt; see the notes after the results.", "values": {"plasma_frequency_eV": 3.08, "rms_fermi_velocity_1e5_m_per_s": 2.16, "resistivity_times_mean_free_path_1e-16_ohm_m2": 12.3, "lowest_plasma_frequency_eV": 3.02, "highest_plasma_frequency_eV": 3.2, "resistivity_times_mean_free_path_along_best_axis_1e-16_ohm_m2": 10.7, "resistivity_times_mean_free_path_along_worst_axis_1e-16_ohm_m2": 13.2}, "structure": {"cell": {"a": 3.046, "c": 11.996}, "sites": [["Ti", "2g", 0, 0, 0.1357], ["Ti", "2g", 0, 0, 0.3804], ["V", "1c", 0.5, 0.5, 0], ["Ni", "1d", 0.5, 0.5, 0.5], ["Ni", "2h", 0.5, 0.5, 0.26]], "relaxed_in": "r²SCAN", "starting_structure": "a calculated one from the Alexandria database"}, "ground_state": {"method": "r²SCAN", "program": "dft", "energy_above_hull_meV_per_atom": 49, "magnetic_order": "antiferromagnetic", "kind_of_order_is_decided_in_this_method": false}, "notes_on_the_results": {"notes": ["The plasma frequency is 3.02 eV in the ab plane and 3.20 along c, with a root mean square of 3.08. On their own k-mesh, these sums have 1.09 states per eV and atom at the Fermi level.", "The resistivity times λ is 13.2 × 10⁻¹⁶ Ω m² in the ab plane and 10.7 along c, with a harmonic mean of 12.3.", "The remaining notes are on the crystal's structure and ground state.", "The magnetic order is undecided, since the lowest states are too close to rank with confidence."]}, "run_times": {"this_property": ["r²SCAN single point with band energies, 26 runs (16 atoms, 512 k-points, spin-polarised): from 36 s (bands at 45 k-points) to 97 s (bands at 320 k-points) on 16 vCPUs (AMD EPYC), summing to 26 min.", "BoltzTraP2, band interpolation and Boltzmann transport, 5 runs (16 atoms, 26 bands): from 6 s (105 irreducible k-points) to 31 s (1,518 irreducible k-points) on 4 vCPUs (AMD EPYC), summing to 60 s.", "BoltzTraP2, band interpolation and Boltzmann transport (16 atoms, 26 bands, 3,968 irreducible k-points): 1.9 min on 32 vCPUs (AMD EPYC).", "Together these used 8.1 vCPU-hours."]}}